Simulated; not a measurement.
{"formula": "RbIBr3", "space_group": "Pmmn", "property": "electric field gradients and quadrupole couplings", "method": {"name": "r²SCAN+rVV10", "program": "dft", "known_error": "In our tests on 74 crystals, 83 quadrupole couplings of various elements lay typically 10% from the measured ones, and within 25% four times in five, though small ones can be far off."}, "notes": ["The gradients are for atoms at rest. Vzz is the tensor's principal value of largest size. A coupling is the size of eQVzz/h, for the isotope's tabulated quadrupole moment Q (Stone, IAEA, INDC(NDS)-0833, 2021). A site's number counts its element's sites in the structure's order.", "Spin–orbit coupling is left out, which can move the gradients at and beside I. In our tests it moved some heavy elements' by next to nothing, and Bi's in Bi₂Se₃ by over half."], "caution": "Some of these results are doubtful; see the notes after them.", "structure": {"origin_choice": 2, "cell": {"a": 6.918, "b": 8.664, "c": 6.078}, "sites": [["Rb", "2a", 0.25, 0.25, 0.104], ["I", "2b", 0.25, 0.75, 0.5931], ["Br", "2b", 0.25, 0.75, 0.0931], ["Br", "4e", 0.25, 0.0596, 0.609]], "relaxed_in": "r²SCAN+rVV10", "starting_structure": "a calculated one from the Alexandria database"}, "values": {"sites": {"Rb": {"Vzz_1e21_V_per_m2": -3.17, "asymmetry": 0.05, "isotope": "87Rb", "quadrupole_coupling_size_MHz": 10.2, "highest_NQR_line_MHz": 5.11}, "I": {"Vzz_1e21_V_per_m2": 116, "asymmetry": 0.97, "isotope": "127I", "quadrupole_coupling_size_MHz": 1938, "highest_NQR_line_MHz": 515}, "Br1": {"Vzz_1e21_V_per_m2": 50.4, "asymmetry": 0.0, "Vzz_axis": "along c (towards a neighbouring I)", "isotope": "79Br", "quadrupole_coupling_size_MHz": 376, "highest_NQR_line_MHz": 188}, "Br2": {"Vzz_1e21_V_per_m2": 50.8, "asymmetry": 0.2, "Vzz_axis": "along b (towards a neighbouring I)", "isotope": "79Br", "quadrupole_coupling_size_MHz": 380, "highest_NQR_line_MHz": 191}}}, "ground_state": {"method": "r²SCAN+rVV10", "program": "dft", "energy_above_hull_meV_per_atom": 61, "magnetic_order": "none"}, "notes_on_the_results": {"notes": ["By Löwdin's projections, Br1's p orbital along the axis of Vzz holds 1.50 electrons, and the two across it 1.96 each on average; Br2's p orbital along the axis of Vzz holds 1.48 electrons, and the two across it 1.96 each on average. These counts move charge from anions to cations, so they compare only between sites with like neighbours, and to about 0.03 electron. In our tests such counts followed large changes of a gradient, but not always those of about 10%.", "At Rb and I, a coarser mesh of k-points may change the gradient by up to a quarter, or by 0.04 × 10²¹ V/m² where it is small.", "Where the asymmetry is near 1, Vzz's sign and axis say little.", "The remaining notes are on the crystal's structure and ground state.", "The crystal's relaxation began in space group P2_1/m with 10 atoms in the primitive cell, and ended within 0.03 Å of the higher symmetry of space group Pmmn.", "Another structure of this formula, one from Alexandria in space group Pmmn too but with its atoms arranged differently, lies 5 meV per atom below the crystal.", "In our runs, under 1% of the halogen-rich crystals that began from a measured structure were metals without moments. So the real crystal may distort, split its valences or take moments, and have a gap, though HSE06 seldom opened one in such a metal's own structure."]}, "run_times": {"this_property": ["r²SCAN+rVV10 single point with electric field gradients, 2 runs (10 atoms): 29 s (540 k-points) and 40 s (1,120 k-points) on 16 vCPUs (Intel Xeon).", "r²SCAN+rVV10 single point (10 atoms, 240 k-points): 23 s on 16 vCPUs (Intel Xeon).", "Together these used 25 vCPU-minutes."]}}